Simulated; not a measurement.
{"formula": "Sc2Mg3Zr2", "space_group": "Cmmm", "property": "orbital make-up of the electronic states", "method": {"name": "r²SCAN, with Löwdin's projections of the states", "program": "our DFT code", "known_error": "In our tests on 61 crystals, our DFT code and VASP agreed within 0.05 eV on a centre and 1 point on a share nine times in ten, but another choice of orbitals often changes a share by 10 to 60% of itself, and typically moves a centre by 0.1 eV, or by 0.3 for an early metal's d and 0.7 for a metal's p."}, "notes": ["Our DFT code projects the states on free atoms' orbitals, made orthogonal by Löwdin's method, and our own script averages over energy, so counts and shares are approximate.", "A shell's centre is the mean energy of the middle 80% of its filled states, over all its element's atoms, and its marks are the means around their 10% and 90% points. Its count includes its share of the bonds, so a formally empty shell has one too.", "Energies are from the Fermi level, and states are counted down to −17 eV. A shell may have gaps between its marks, so its centre is a mean and needn't be a level. Weight in a distant band can pull a mark far out, and the centre too.", "Densities of states are of both spins, and are converged to about 5%, except beside narrow peaks and in dips. Those at the Fermi level are averaged over about 0.1 eV, so beside a steep edge they take in its tail.", "The rest of the states lies in shells that aren't named, such as most elements' outer s, or in no orbital, as between the atoms. Most metals' empty p shells aren't projected on, so their neighbours' counts and shares take in part of that weight.", "The d shell of Sc is wide enough to take in part of the neighbours' states, so its weight in the filled states and at the Fermi level can be too high."], "values": {"filled_shells": {"Sc 3d": {"electrons_per_atom": 2.0, "centre_eV": -0.94, "lower_mark_eV": -2.2, "upper_mark_eV": -0.2}, "Zr 4d": {"electrons_per_atom": 3.1, "centre_eV": -1.05, "lower_mark_eV": -2.1, "upper_mark_eV": -0.3}}, "states_at_the_fermi_level_per_eV_per_atom": 0.72, "mean_states_per_eV_per_atom_in_ranges_from_the_fermi_level": {"−1.5 to 0 eV": 0.96, "−0.3 to 0 eV": 0.84, "0 to 0.3 eV": 0.67, "0 to 1.5 eV": 0.87}, "shares_at_the_fermi_level_percent": {"Zr 4d": 45, "Sc 3d": 30, "the rest": 25}, "states_at_the_fermi_level_per_eV_per_atom_of_its_element": {"Sc 3d": 0.74, "Zr 4d": 1.14}}, "structure": {"cell": {"a": 3.201, "b": 32.366, "c": 3.178}, "sites": [["Sc", "4i", 0, 0.14, 0], ["Mg", "2a", 0, 0, 0], ["Mg", "4j", 0, 0.4329, 0.5], ["Zr", "4j", 0, 0.292, 0.5]], "relaxed_in": "r²SCAN", "starting_structure": "a calculated one from the Alexandria database"}, "ground_state": {"method": "r²SCAN", "program": "our DFT code", "energy_above_hull_meV_per_atom": 94, "magnetic_order": "none"}, "notes_on_the_results": {"notes": ["Within 1.5 eV of the Fermi level the density of states, per eV and atom and averaged over about 0.1 eV, is highest (1.33) at −0.70 eV. It stays above half of that from −2.08 to +0.18 eV, which reaches beyond those 1.5 eV. Within 1.5 eV of the Fermi level it is lowest (0.50) at +0.40 eV."]}, "run_times": {"this_property": ["Our DFT code, r²SCAN single point with density of states (7 atoms, 11×11×11 k-mesh, 21×21×21 k-mesh for the density of states): 28 s on 16 vCPUs (AMD EPYC)."]}}